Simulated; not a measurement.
{"formula": "Y2HfP3", "space_group": "I4/mmm", "property": "relaxed structure and formation energy", "method": {"name": "r²SCAN", "program": "dft", "known_error": "On compounds other than oxides and halides in our tests, it missed measured formation enthalpies by 0.06 eV per atom and volumes by 1.6% on average. Its competing phases and elements may have used any of our builds. Put on one zero, their energies agreed within 0.13 meV per atom in nine of ten, but about one magnetic run in fifty ended in another state."}, "notes": ["A learned potential took the relaxation's first steps, and DFT finished it. No distortion of lower symmetry was looked for, except any that an order of spins or orbitals brings, so the crystal may be unstable against one.", "The values with spin–orbit coupling rest on a further run, with no atom moved. All the others leave it out.", "The hull is built from a list of measured and predicted phases of these elements, in the same method. Most of those were relaxed by a learned potential and then loosely by DFT, which in a few left the potential's cell as it was.", "In our tests the cohesive energies of 22 transition metals missed by 0.4 eV per atom on average, and a compound carries its elements' errors in proportion.", "The states at the Fermi level are averaged over about 0.1 eV.", "A label such as P1 counts that element's sites, in the structure's order.", "The formation energy is relative to hcp Y (ferromagnetic in r²SCAN, unlike the real metal; the moments lower that metal by about 40 meV per Y atom), hcp Hf and black P (measured enthalpies usually start from red P or else from white P, which lies higher).", "Our list of phases has no other structure of this formula, so none was compared."], "values": {"formation_energy_eV_per_atom": -1.672, "energy_above_hull_meV_per_atom": 55, "cohesive_energy_eV_per_atom": 5.8, "band_gap_eV": 0.0, "states_at_fermi_level_per_eV_per_atom": 0.24, "unenhanced_sommerfeld_coefficient_mJ_per_K2_per_mol_of_atoms": 0.56, "density_g_per_cm3": 5.94, "volume_Å3_per_atom": 20.93, "magnetic_order": "none", "formation_energy_with_spin_orbit_eV_per_atom": -1.67, "band_gap_with_spin_orbit_eV": 0.0, "states_at_fermi_level_with_spin_orbit_per_eV_per_atom": 0.24, "dimensions_of_bonding": 3, "is_polar": false, "nearest_neighbours_Å": {"Hf–P": 2.64, "Y–P": 2.75}, "neighbours": {"Y": "6 P (1 at 2.75, 4 at 2.76 and 1 at 2.85 Å) [YP₆ octahedron]", "Hf": "6 P (2 at 2.64 and 4 at 2.76 Å) [HfP₆ octahedron]", "P1": "2 Y at 2.75 Å and 4 Hf at 2.76 Å", "P2": "1 Hf at 2.64 Å and 5 Y (4 at 2.76 and 1 at 2.85 Å)"}, "shortest_distances_of_other_pairs_Å": {"Y–Y": 3.89, "Y–Hf": 3.9, "Hf–Hf": 3.9}, "lowest_mixture_of_other_formulas": [{"formula": "YP", "space_group": "Fm-3m", "share_of_atoms": 0.667, "formation_energy_eV_per_atom": -1.872, "structure_is_from": "the Materials Project"}, {"formula": "HfP", "space_group": "P6_3/mmc", "share_of_atoms": 0.333, "formation_energy_eV_per_atom": -1.437, "structure_is_from": "the Materials Project"}], "energy_above_that_mixture_meV_per_atom": 55}, "structure": {"cell": {"a": 3.904, "c": 16.479}, "sites": [["Y", "4e", 0, 0, 0.3331], ["Hf", "2a", 0, 0, 0], ["P", "2b", 0, 0, 0.5], ["P", "4e", 0, 0, 0.1603]], "relaxed_in": "r²SCAN", "before_relaxation": {"source": "a calculated one from the Alexandria database", "space_group": "I4/mmm", "cell": {"a": 3.905, "c": 16.484}, "sites": [["Y", "4e", 0, 0, 0.3332], ["Hf", "2a", 0, 0, 0], ["P", "2b", 0, 0, 0.5], ["P", "4e", 0, 0, 0.1604]]}}, "notes_on_the_results": {"notes": ["Through its 6 P, Y shares edges with 8 Y and 4 Hf, and corners with 5 Y (Y–P–Y 175 to 180°) and 1 Hf. Through its 6 P, Hf shares edges with 8 Y and 4 Hf, and corners with 2 Y and 4 Hf (Hf–P–Hf 180°).", "No lower state came from starting with parallel spins."]}, "run_times": {"relaxation_and_ground_state": ["The learned potential PET-MAD, first guess at the structure, which DFT may not use (6 atoms): 13 s on 4 vCPUs (Intel Xeon).", "r²SCAN single point, 5 runs (6 atoms): from 6 s (243 k-points, light settings) to 10 s (675 k-points) on 4 vCPUs, summing to 41 s.", "r²SCAN relaxation (6 atoms, 400 k-points, 4 steps): 14 s on 4 vCPUs (AMD EPYC).", "r²SCAN single point with band energies (6 atoms, 400 k-points, bands at 157 k-points): 16 s on 4 vCPUs (AMD EPYC).", "r²SCAN single point with density of states (6 atoms, 144 k-points, 1,152-point k-mesh for the density of states): 14 s on 4 vCPUs (AMD EPYC).", "r²SCAN+SOC single point with density of states (6 atoms, 144 k-points, 1,152-point k-mesh for the density of states): 9 s on 16 vCPUs (AMD EPYC).", "Together these used 8.9 vCPU-minutes."]}}